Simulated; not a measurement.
{"formula": "Sr4Ag2Zn", "space_group": "R-3m", "property": "electric field gradients and quadrupole couplings", "method": {"name": "r²SCAN", "program": "dft", "known_error": "In our tests on 74 crystals, 83 quadrupole couplings of various elements lay typically 10% from the measured ones, and within 25% four times in five, though small ones can be far off."}, "notes": ["The gradients are for atoms at rest. Vzz is the tensor's principal value of largest size. A coupling is the size of eQVzz/h, for the isotope's tabulated quadrupole moment Q (Stone, IAEA, INDC(NDS)-0833, 2021). A site's number counts its element's sites in the structure's order."], "caution": "Some of these results are doubtful; see the notes after them.", "values": {"sites": {"Sr1": {"Vzz_1e21_V_per_m2": -2.12, "asymmetry": 0.0, "isotope": "87Sr", "quadrupole_coupling_size_MHz": 15.6, "highest_NQR_line_MHz": 2.61}, "Sr2": {"Vzz_1e21_V_per_m2": 2.67, "asymmetry": 0.0, "isotope": "87Sr", "quadrupole_coupling_size_MHz": 19.7, "highest_NQR_line_MHz": 3.29}, "Ag": {"Vzz_1e21_V_per_m2": -0.35, "asymmetry": 0.0}, "Zn": {"Vzz_1e21_V_per_m2": 0.92, "asymmetry": 0.0, "Vzz_axis": "along c (towards a neighbouring Sr)", "isotope": "67Zn", "quadrupole_coupling_size_MHz": 2.7, "highest_NQR_line_MHz": 0.81}}}, "structure": {"cell": {"a": 5.51, "c": 26.937}, "sites": [["Sr", "6c", 0, 0, 0.1239], ["Sr", "6c", 0, 0, 0.3737], ["Ag", "6c", 0, 0, 0.25], ["Zn", "3a", 0, 0, 0]], "relaxed_in": "r²SCAN", "starting_structure": "a calculated one from the Alexandria database"}, "ground_state": {"method": "r²SCAN", "program": "dft", "energy_above_hull_meV_per_atom": 68, "magnetic_order": "none"}, "notes_on_the_results": {"notes": ["At Zn, a coarser mesh of k-points changes the gradient by 7%.", "At Sr1, Sr2 and Ag, a coarser mesh of k-points may change the gradient by up to a quarter, or by 0.04 × 10²¹ V/m² where it is small."]}, "run_times": {"this_property": ["r²SCAN single point with electric field gradients (7 atoms, 1,728 k-points): 16 s on 16 vCPUs (AMD EPYC).", "r²SCAN single point with electric field gradients (7 atoms, 864 k-points): 21 s on 4 vCPUs (AMD EPYC).", "Together these used 5.7 vCPU-minutes."]}}